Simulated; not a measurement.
{"formula": "C7H6BFO2", "space_group": "P-1", "property": "electric field gradients and quadrupole couplings", "method": {"name": "r²SCAN+rVV10", "program": "dft", "known_error": "In our tests on 74 crystals, 83 quadrupole couplings of various elements lay typically 10% from the measured ones, and within 25% four times in five, though small ones can be far off."}, "notes": ["The gradients are for atoms at rest. Vzz is the tensor's principal value of largest size. A coupling is the size of eQVzz/h, for the isotope's tabulated quadrupole moment Q (Stone, IAEA, INDC(NDS)-0833, 2021). A site's number counts its element's sites in the structure's order.", "Our tests had no ²H. Where water or a CH₃, NH₃ or NH₄ group turns, a measured coupling is an average, and can be far smaller.", "The remaining notes are on the crystal's structure and ground state.", "In a crystal of molecules, the gap in r²SCAN+rVV10 was typically 35 to 45% narrower than by G₀W₀ in our tests."], "structure": {"cell": {"a": 3.778, "b": 6.251, "c": 13.835, "alpha": 97.7, "beta": 92.81, "gamma": 100.65}, "sites": [["C", "2i", 0.0126, 0.1666, 0.1084], ["C", "2i", 0.0273, 0.6201, 0.3108], ["C", "2i", 0.0684, 0.7303, 0.7933], ["C", "2i", 0.0737, 0.496, 0.2222], ["C", "2i", 0.1573, 0.481, 0.6181], ["C", "2i", 0.2511, 0.8366, 0.7232], ["C", "2i", 0.2894, 0.7063, 0.6369], ["H", "2i", 0.1352, 0.7956, 0.3256], ["H", "2i", 0.1649, 0.0349, 0.1127], ["H", "2i", 0.2016, 0.3892, 0.5492], ["H", "2i", 0.2319, 0.8988, 0.9399], ["H", "2i", 0.3583, 1.0118, 0.7349], ["H", "2i", 0.4248, 0.2945, 0.9565], ["B", "2i", 0.2711, 0.5405, 0.1296], ["O", "2i", 0.2266, 0.3416, 0.0664], ["O", "2i", 0.4615, 0.7283, 0.1055], ["F", "2i", 0.4646, 0.8043, 0.5668]], "relaxed_in": "r²SCAN+rVV10", "starting_structure": "a measured one from the Crystallography Open Database"}, "values": {"sites": {"C1": {"Vzz_1e21_V_per_m2": 4.47, "asymmetry": 0.13}, "C2": {"Vzz_1e21_V_per_m2": 3.22, "asymmetry": 0.07}, "C3": {"Vzz_1e21_V_per_m2": 3.06, "asymmetry": 0.39}, "C4": {"Vzz_1e21_V_per_m2": 2.87, "asymmetry": 0.56}, "C5": {"Vzz_1e21_V_per_m2": 2.26, "asymmetry": 0.31}, "C6": {"Vzz_1e21_V_per_m2": 1.95, "asymmetry": 0.16}, "C7": {"Vzz_1e21_V_per_m2": -4.58, "asymmetry": 0.72}, "H1": {"Vzz_1e21_V_per_m2": 2.86, "asymmetry": 0.05, "isotope": "2H", "quadrupole_coupling_size_MHz": 0.198, "highest_NQR_line_MHz": 0.151}, "H2": {"Vzz_1e21_V_per_m2": 2.58, "asymmetry": 0.08, "isotope": "2H", "quadrupole_coupling_size_MHz": 0.178, "highest_NQR_line_MHz": 0.137}, "H3": {"Vzz_1e21_V_per_m2": 2.87, "asymmetry": 0.07, "isotope": "2H", "quadrupole_coupling_size_MHz": 0.199, "highest_NQR_line_MHz": 0.152}, "H4": {"Vzz_1e21_V_per_m2": 2.73, "asymmetry": 0.06, "isotope": "2H", "quadrupole_coupling_size_MHz": 0.189, "highest_NQR_line_MHz": 0.144}, "H5": {"Vzz_1e21_V_per_m2": 2.88, "asymmetry": 0.06, "isotope": "2H", "quadrupole_coupling_size_MHz": 0.199, "highest_NQR_line_MHz": 0.152}, "H6": {"Vzz_1e21_V_per_m2": 3.3, "asymmetry": 0.09, "isotope": "2H", "quadrupole_coupling_size_MHz": 0.228, "highest_NQR_line_MHz": 0.176}, "B": {"Vzz_1e21_V_per_m2": 2.84, "asymmetry": 0.59, "Vzz_axis": "at 90° to its shortest bond (to O)", "isotope": "11B", "quadrupole_coupling_size_MHz": 2.79, "highest_NQR_line_MHz": 1.47}, "O1": {"Vzz_1e21_V_per_m2": 13.9, "asymmetry": 0.39, "isotope": "17O", "quadrupole_coupling_size_MHz": 8.58, "highest_NQR_line_MHz": 2.5}, "O2": {"Vzz_1e21_V_per_m2": 10.3, "asymmetry": 0.24, "isotope": "17O", "quadrupole_coupling_size_MHz": 6.37, "highest_NQR_line_MHz": 1.89}, "F": {"Vzz_1e21_V_per_m2": 27.1, "asymmetry": 0.19}}}, "ground_state": {"method": "r²SCAN+rVV10", "program": "dft", "energy_above_hull_meV_per_atom": 257, "magnetic_order": "none"}, "notes_on_the_results": {"notes": ["By Löwdin's projections, B's p orbital along the axis of Vzz holds 0.50 electrons, and the two across it 0.65 each on average. These counts move charge from anions to cations, so they compare only between sites with like neighbours, and to about 0.03 electron. In our tests an imbalance of under 0.2 electron followed the gradient poorly.", "The remaining notes are on the crystal's structure and ground state.", "Its volume ends 5% smaller than in the measured structure from which it began. The calculation leaves out thermal and zero-point expansion."]}, "run_times": {"this_property": ["r²SCAN+rVV10 single point with electric field gradients (34 atoms, 140 k-points): 12 s on 16 vCPUs (AMD EPYC).", "r²SCAN+rVV10 single point (34 atoms, 140 k-points): 27 s on 16 vCPUs (AMD EPYC).", "Together these used 10 vCPU-minutes."]}}